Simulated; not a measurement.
{"formula": "Zr2MnGa2", "space_group": "P4/mbm", "property": "magnetic ground state among collinear orders", "method": {"name": "r²SCAN", "program": "dft", "known_error": "On metals of V to Ni other than oxides and halides in our tests, it told rightly whether a magnet has a net moment or is an antiferromagnet in 82 of 96, made strong magnets' net moments 14% too large on average, and gave moments to 13 of 22 that have no magnetic order. Its competing phases and elements may have used any of our builds. Put on one zero, their energies agreed within 0.13 meV per atom in nine of ten, but about one magnetic run in fifty ended in another state."}, "notes": ["The moments are spins alone, and a site's is that within a sphere whose radius is about 0.4 of its atom's shortest bond.", "Plain r²SCAN's moments in the antiferromagnetic metals that we tested were about right where the measured ones are large, but 1 to 2 μB too high where those are about 2 μB or less. Plain r²SCAN also gives moments, small or large, to many metals that have no magnetic order."], "caution": "Some of these results are doubtful; see the notes after them.", "values": {"magnetic_order": "antiferromagnetic", "kind_of_order_is_decided_in_this_method": false, "net_moment_μB_per_formula_unit": 0.0, "site_moments_μB": {"Zr": [0.14, -0.14, 0.0], "Mn": [3.85, -3.85], "Ga": [0.06, -0.06, 0.0]}, "list_of_orders": [{"order": "parallel spins", "energy_meV_per_magnetic_atom": 0}, {"order": "the ground state's order (spins opposed in none of the Mn–Mn pairs at 4.01 Å, half at 4.79 Å and all at 6.77 Å)", "energy_meV_per_magnetic_atom": 2.2}, {"order": "spins opposed in none of the Mn–Mn pairs at 4.01 Å, half at 4.79 Å and half at 6.77 Å", "energy_meV_per_magnetic_atom": 3.0}, {"order": "spins opposed in all of the Mn–Mn pairs at 4.01 Å, half at 4.79 Å and all at 6.77 Å", "energy_meV_per_magnetic_atom": 18.7}]}, "structure": {"cell": {"a": 6.775, "c": 4.013}, "sites": [["Zr", "4g", 0.1725, 0.6725, 0], ["Mn", "2b", 0, 0, 0.5], ["Ga", "4h", 0.3688, 0.8688, 0.5]], "relaxed_in": "r²SCAN", "starting_structure": "a calculated one from the Alexandria database"}, "ground_state": {"method": "r²SCAN", "program": "dft", "energy_above_hull_meV_per_atom": 36}, "notes_on_the_results": {"notes": ["By their coarse meshes of k-points, the list's energies can be several meV off.", "The magnetic order is undecided, since the lowest states are too close to rank with confidence. One of them has a net moment of 3.3 μB per formula unit, and the values are for another. Spins are parallel out to 4.01 Å, and opposed in half of the Mn–Mn pairs at 4.79 Å and in half at 6.25 Å. The spins form alternating (110) layers, 4.8 Å apart.", "This is the lowest state found from eight collinear starts. The list's distances and energies, per Mn, are from rougher runs with fewer k-points, on the structure relaxed from parallel spins. With the two compared states relaxed and with the full k-points, this state lies 1.8 meV per Mn below parallel spins. The list leaves out further states, from +22 up.", "In its magnetic order, a distortion strains the crystal by up to 0.4%, which is averaged out in the structure that is given."]}}